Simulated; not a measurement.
{"formula": "Tl2MoO4", "space_group": "C2", "property": "large polarons", "method": {"name": "r²SCAN, by Fröhlich's model and Feynman's solution of it, from the band masses, the Born charges and the vibrations at Γ", "program": "dft", "known_error": "In our tests on six simple semiconductors and halides, the electrons' coupling lay within 20% of the value that follows from measurements in five (listed by Devreese, arXiv:cond-mat/0004497) and was half of it in CuCl (whose measured phonon we took from memory), and holes, edges of d or f bands and compounds of Pb, Bi or Po weren't tested."}, "notes": ["Spin–orbit coupling is left out. Where an edge is made of the levels of Tl, other than s levels, it can change that carrier's mass severalfold, and the other values change with the mass.", "Masses are in electron masses, at the polar phonons' energy from each band edge, and α is the Fröhlich coupling. The model leaves out short-range forces, which can trap a carrier whatever its α.", "Here k is in the reciprocal vectors of the cell that is given.", "The remaining notes are on the crystal's structure and ground state.", "In a wide-gap oxide of Ti, V, Nb, Ta, Mo or W, the gap in r²SCAN is typically 0 to 15% below the measured edge of absorption, by our tests.", "With spin–orbit coupling a gap in r²SCAN is usually too narrow, so it needn't be nearer the real one than the gap without."], "caution": "Some of these results are doubtful; see the notes after them.", "structure": {"cell": {"a": 10.454, "b": 6.498, "c": 8.046, "beta": 91.41}, "sites": [["Tl", "2a", 0, 0, 0], ["Tl", "2b", 0, 0.0422, 0.5], ["Tl", "4c", 0.164, 0.4974, 0.8183], ["Mo", "4c", 0.1609, 0.5194, 0.3075], ["O", "4c", 0.0506, 0.726, 0.3024], ["O", "4c", 0.0841, 0.3152, 0.1973], ["O", "4c", 0.1981, 0.437, 0.5125], ["O", "4c", 0.1973, 0.0928, 0.7943]], "relaxed_in": "r²SCAN", "starting_structure": "a measured one from the Crystallography Open Database"}, "values": {"electron_frohlich_coupling": null, "electron_polaron_binding_meV": null, "electron_polaron_mass_m_e": null, "hole_frohlich_coupling": null, "hole_polaron_binding_meV": null, "hole_polaron_mass_m_e": null, "mean_longitudinal_polar_phonon_meV": null}, "ground_state": {"method": "r²SCAN", "program": "dft", "energy_above_hull_meV_per_atom": 0, "magnetic_order": "none"}, "notes_on_the_results": {"notes": ["A polar vibration is so soft that the coupling depends on small errors in the forces. The lowest polar one lies at 19 cm⁻¹, and its kinetic energy is 71% Tl and 22% O. Adding (2.5 meV)² to the square of each vibration's energy changes the coupling by more than our limit of 8%.", "ε∞ is 4.26 and ε₀ is 19.9, and 1/ε∞ − 1/ε₀, as a mean over directions, is 0.184. The longitudinal polar modes that screen most lie between 10 and 107 meV. One mean stands for them only roughly. Of all this, only ε∞ counts as a value.", "Electrons, at a point near k = (0.56, 0.02, 0.44): the conductivity mass is 2.4, and α uses ⟨√m⟩² = 3.0. Summed over the polar modes, α is 8.73, and with a mean phonon of 22 meV the length √(ħ/2mω) is 7.6 Å. The polaron is bound by 247 meV, and its mass is 480. With the band's anisotropy, the coupling is taken to add to the polaron's mass as α = 11.14 would in a round band. By direction and band, the masses run from about 1.2 to 11 or more, so one mass stands for them only roughly. The polaron's binding and mass are unsure, since so strongly coupled a carrier may well trap itself and hop, which a large polaron's model doesn't describe. None of these numbers for the electrons counts as a value, since they rest on that soft vibration.", "Holes, at Γ: the conductivity mass is 1.2, and α uses ⟨√m⟩² = 1.2. Summed over the polar modes, α is 5.60, and with a mean phonon of 22 meV the length √(ħ/2mω) is 11.8 Å. The polaron is bound by 139 meV, and its mass is 6.8. The polaron's binding and mass are unsure, since so strongly coupled a carrier may well trap itself and hop, which a large polaron's model doesn't describe. Another valley at the zone-boundary point k = (0.5, 0.5, −0.5), 0.09 eV further from the gap, is left out. None of these numbers for the holes counts as a value, since they rest on that soft vibration.", "The lowest vibration at Γ, at 19 cm⁻¹, is too near zero to tell whether the crystal would distort."]}, "run_times": {"this_property": ["r²SCAN DFPT Γ-point phonons, permittivity and Born charges with their ground state (14 atoms, 36 k-points, further k-points of its own for the field's response): 43 s on 16 vCPUs (AMD EPYC).", "r²SCAN DFPT Γ-point phonons with their ground state (14 atoms, 144 k-points): 83 s on 16 vCPUs (AMD EPYC).", "r²SCAN single point with band energies, 2 runs (14 atoms, 36 k-points): 14 s (bands at 105 k-points) and 31 s (bands at 393 k-points) on 16 vCPUs (AMD EPYC).", "r²SCAN single point with band energies, 4 runs (14 atoms, 36 k-points): from 9 s (bands at 1 k-point) to 12 s (bands at 7 k-points) on 4 vCPUs (AMD EPYC), summing to 42 s.", "Together these used 48 vCPU-minutes."]}}